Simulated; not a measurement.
{"formula": "CuFeAsO6", "space_group": "C2/c", "property": "orbital make-up of the electronic states", "method": {"name": "r²SCAN+U (U = 3 eV on Cu and 2.5 eV on Fe), with Löwdin's projections of the states", "program": "our DFT code", "known_error": "In our tests on eleven compounds of Cr to Ni, VASP's U, which acts on other orbitals than our DFT code's, gave the d states 1 to 9 points more of the valence edge, in one made the lowest empty state another band's, and moved the d states' centre up by up to 0.4 eV and the anion's p down by up to 0.6 in the five where those were compared, while another choice of orbitals often changes a share by 10 to 60% of itself."}, "notes": ["Our DFT code projects the states on free atoms' orbitals, made orthogonal by Löwdin's method, and our own script averages over energy, so counts and shares are approximate.", "A shell's centre is the mean energy of the middle 80% of its filled states, over all its element's atoms, and its marks are the means around their 10% and 90% points. Its count includes its share of the bonds, so a formally empty shell has one too.", "What a shell has below the lowest energy that is counted, as in the 2s bands of N, O and F, is left out, so its count can be short.", "Energies are from the valence-band top, and states are counted down to −12 eV, or −17 for As 4s. A shell may have gaps between its marks, so its centre is a mean and needn't be a level. Weight in a distant band can pull a mark far out, and the centre too.", "The U lowers the filled states of the shell that it acts on and raises the empty ones, so these figures depend on its size.", "The shares of the highest filled and the lowest empty state are means over any states that are degenerate with them. Those within 0.3 eV can differ, since a flatter band nearby can outweigh that state.", "The rest of the states lies in shells that aren't named, such as most elements' outer s, or in no orbital, as between the atoms. Most metals' empty p shells aren't projected on, so their neighbours' counts and shares take in part of that weight.", "The remaining notes are on the crystal's structure and ground state.", "In our tests on ten oxides and oxychlorides of divalent Cu, the gap in r²SCAN with a U missed measured ones by 0.4 eV on average, and was from 1.0 too narrow to 0.4 too wide.", "r²SCAN+U can choose the wrong magnetic order, or give one to a crystal that really has none.", "Where Cu is beyond divalent, the gap and the moments can be false: r²SCAN with a U gave both to LaCuO₃, whose films are paramagnetic metals (Wang et al., arXiv:2504.07369, 2025).", "With a U, an order of the d orbitals can distort a crystal far more than it really does."], "caution": "The crystal's structure or ground state is in some doubt; see the notes after the results.", "structure": {"cell": {"a": 4.913, "b": 8.123, "c": 8.956, "beta": 96.36}, "sites": [["Cu", "4a", 0, 0, 0], ["Fe", "4e", 0, 0.3332, 0.25], ["As", "4e", 0, 0.668, 0.25], ["O", "8f", 0.1106, 0.4998, 0.1377], ["O", "8f", 0.1585, 0.1802, 0.6358], ["O", "8f", 0.1676, 0.1779, 0.1366]], "relaxed_in": "r²SCAN+U (U = 3 eV on Cu and 2.5 eV on Fe)", "starting_structure": "a calculated one from the Alexandria database"}, "values": {"filled_shells": {"Cu 3d": {"electrons_per_atom": 9.1, "centre_eV": -3.31, "lower_mark_eV": -5.3, "upper_mark_eV": -1.4}, "Fe 3d": {"electrons_per_atom": 5.6, "centre_eV": -5.29, "lower_mark_eV": -7.2, "upper_mark_eV": -1.8}, "As 4s": {"electrons_per_atom": 0.6, "centre_eV": -9.3, "lower_mark_eV": -9.7, "upper_mark_eV": -6.3}, "As 4p": {"electrons_per_atom": 1.1, "centre_eV": -5.54, "lower_mark_eV": -7.0, "upper_mark_eV": -2.9}, "O 2p": {"electrons_per_atom": 4.9, "centre_eV": -2.93, "lower_mark_eV": -6.4, "upper_mark_eV": -0.5}}, "shares_within_0.3_eV_of_the_valence_band_top_percent": {"O 2p": 88, "Cu 3d": 7, "Fe 3d": 4, "the rest": 2}, "shares_within_0.3_eV_of_the_conduction_band_bottom_percent": {"O 2p": 47, "Fe 3d": 33, "Cu 3d": 14, "As 4p": 1, "the rest": 6}, "shares_of_the_highest_filled_state_percent": {"O 2p": 87, "Cu 3d": 10, "Fe 3d": 2, "the rest": 1}, "shares_of_the_lowest_empty_state_percent": {"O 2p": 43, "Fe 3d": 41, "Cu 3d": 8, "As 4p": 1, "the rest": 6}}, "ground_state": {"method": "r²SCAN+U", "program": "our DFT code", "energy_above_hull_meV_per_atom": 140, "magnetic_order": "antiferromagnetic", "kind_of_order_is_decided_in_this_method": false}, "notes_on_the_results": {"notes": ["The remaining notes are on the crystal's structure and ground state.", "The crystal's relaxation began in space group P-31c with 18 atoms in the primitive cell, and didn't keep that symmetry.", "The magnetic order is undecided, since the lowest states are too close to rank with confidence.", "Against the structure on which the magnetic orders were first compared, the lowest one's relaxation strains the crystal by up to 5.4% and shifts atoms by up to 0.11 Å.", "The electrons with a U may settle in several states, and this is the lowest that a search found in this cell."]}, "run_times": {"this_property": ["Our DFT code, r²SCAN+U single point with density of states (36 atoms, 45 k-points, 588-point k-mesh for the density of states, spin-polarised): 3.4 min on 16 vCPUs (AMD EPYC)."]}}